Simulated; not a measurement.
{"formula": "Sc4Fe3Al16", "space_group": "P4/mmm", "property": "orbital make-up of the electronic states", "method": {"name": "r²SCAN, with Löwdin's projections of the states", "program": "our DFT code", "known_error": "In our tests on 61 crystals, our DFT code and VASP agreed within 0.05 eV on a centre and 1 point on a share nine times in ten, but another choice of orbitals often changes a share by 10 to 60% of itself, and typically moves a centre by 0.1 eV, or by 0.3 for an early metal's d and 0.7 for a metal's p."}, "notes": ["Our DFT code projects the states on free atoms' orbitals, made orthogonal by Löwdin's method, and our own script averages over energy, so counts and shares are approximate.", "A shell's centre is the mean energy of the middle 80% of its filled states, over all its element's atoms, and its marks are the means around their 10% and 90% points. Its count includes its share of the bonds, so a formally empty shell has one too.", "Energies are from the Fermi level, and states are counted down to −12 eV, or −17 for Sc 3d and Al 3p. A shell may have gaps between its marks, so its centre is a mean and needn't be a level. Weight in a distant band can pull a mark far out, and the centre too.", "Densities of states are of both spins, and are converged to about 5%, except beside narrow peaks and in dips. Those at the Fermi level are averaged over about 0.1 eV, so beside a steep edge they take in its tail.", "The rest of the states lies in shells that aren't named, such as most elements' outer s, or in no orbital, as between the atoms. Most metals' empty p shells aren't projected on, so their neighbours' counts and shares take in part of that weight.", "The d shell of Sc is wide enough to take in part of the neighbours' states, so its weight in the filled states and at the Fermi level can be too high.", "The remaining notes are on the crystal's structure and ground state.", "r²SCAN puts the magnetic metals Cr, Fe and Co too low in energy beside many of their compounds, so one that has been made can seem unstable, most of all where that element is among its competing phases.", "r²SCAN can give a metal moments that are too large, or that the real one lacks, and can choose the wrong order."], "values": {"filled_shells": {"Sc 3d": {"electrons_per_atom": 2.1, "centre_eV": -2.05, "lower_mark_eV": -5.2, "upper_mark_eV": -0.4}, "Fe 3d": {"electrons_per_atom": 7.1, "centre_eV": -2.07, "lower_mark_eV": -3.5, "upper_mark_eV": -0.7}, "Al 3p": {"electrons_per_atom": 2.2, "centre_eV": -3.45, "lower_mark_eV": -7.4, "upper_mark_eV": -0.9}}, "states_at_the_fermi_level_per_eV_per_atom": 0.36, "mean_states_per_eV_per_atom_in_ranges_from_the_fermi_level": {"−1.5 to 0 eV": 0.54, "−0.3 to 0 eV": 0.39, "0 to 0.3 eV": 0.34, "0 to 1.5 eV": 0.41}, "shares_at_the_fermi_level_percent": {"Al 3p": 36, "Fe 3d": 31, "Sc 3d": 22, "the rest": 11}, "states_at_the_fermi_level_per_eV_per_atom_of_its_element": {"Sc 3d": 0.46, "Fe 3d": 0.86, "Al 3p": 0.18}}, "structure": {"cell": {"a": 5.902, "c": 10.892}, "sites": [["Sc", "4i", 0, 0.5, 0.188], ["Fe", "1a", 0, 0, 0], ["Fe", "2e", 0, 0.5, 0.5], ["Al", "2g", 0, 0, 0.2125], ["Al", "2h", 0.5, 0.5, 0.1935], ["Al", "4j", 0.2768, 0.2768, 0], ["Al", "8r", 0.2508, 0.2508, 0.3794]], "relaxed_in": "r²SCAN", "starting_structure": "a calculated one from the Alexandria database"}, "ground_state": {"method": "r²SCAN", "program": "our DFT code", "energy_above_hull_meV_per_atom": 64, "magnetic_order": "antiferromagnetic"}, "notes_on_the_results": {"notes": ["Within 1.5 eV of the Fermi level the density of states, per eV and atom and averaged over about 0.1 eV, is highest (0.87) at −1.30 eV. Within 1.5 eV of the Fermi level it is lowest (0.28) at +0.75 eV."]}, "run_times": {"this_property": ["Our DFT code, r²SCAN single point with density of states (46 atoms, 108 k-points, 363-point k-mesh for the density of states, spin-polarised): 3.1 min on 16 vCPUs (AMD EPYC)."]}}